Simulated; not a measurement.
{"formula": "FeHf5Te3", "space_group": "Pnma", "property": "magnetic ground state among collinear orders", "method": {"name": "r²SCAN", "program": "dft", "known_error": "On metals of V to Ni other than oxides and halides in our tests, it told rightly whether a magnet has a net moment or is an antiferromagnet in 82 of 96, made strong magnets' net moments 14% too large on average, and gave moments to 13 of 22 that have no magnetic order. Its competing phases and elements may have used any of our builds. Put on one zero, their energies agreed within 0.13 meV per atom in nine of ten, but about one magnetic run in fifty ended in another state."}, "notes": ["The moments are spins alone, and a site's is that within a sphere whose radius is about 0.4 of its atom's shortest bond.", "A label such as Hf1 counts that element's sites, in the structure's order.", "The values with spin–orbit coupling rest on a further run, with no atom moved and the spins started along c. All the others leave it out.", "The polarisation is averaged over about 0.1 eV.", "Moments that are too large can reverse the polarisation's sign, as they do in iron.", "In our tests r²SCAN made most magnetic metals' net moments too large, a few by over half. A weak moment can be several times too large, and even a large one may not be real."], "caution": "Some of these results are doubtful; see the notes after them.", "values": {"magnetic_order": "ferromagnetic", "kind_of_order_is_decided_in_this_method": false, "net_moment_μB_per_formula_unit": 1.16, "magnetisation_T": 0.061, "site_moments_μB": {"Fe": 1.55, "Hf1": 0.11, "Hf2": -0.07, "Hf3": -0.09, "Hf4": -0.1}, "spin_polarisation_at_fermi_level_percent": 9, "with_spin_orbit": {"sizes_of_spin_moments_μB": {"Fe": 1.53}, "net_spin_moment_μB_per_formula_unit": 1.08}, "without_it_on_the_same_k_points": {"sizes_of_spin_moments_μB": {"Fe": 1.54}, "net_spin_moment_μB_per_formula_unit": 1.13}, "list_of_orders": [{"order": "parallel spins", "energy_meV_per_magnetic_atom": 0}, {"order": "spins opposed in none of the Fe–Fe pairs at 3.69 Å, none at 5.10 Å and half at 8.15 Å", "energy_meV_per_magnetic_atom": 4.6}, {"order": "spins opposed in none of the Fe–Fe pairs at 3.69 Å, all at 5.10 Å and none at 8.15 Å", "energy_meV_per_magnetic_atom": 4.8}, {"order": "spins opposed in none of the Fe–Fe pairs at 3.69 Å, half at 5.10 Å and half at 8.15 Å", "energy_meV_per_magnetic_atom": 4.9}, {"order": "spins opposed in all of the Fe–Fe pairs at 3.69 Å, half at 5.10 Å and half at 8.15 Å", "energy_meV_per_magnetic_atom": 16.3}]}, "structure": {"cell": {"a": 18.055, "b": 3.688, "c": 13.326}, "sites": [["Fe", "4c", 0.1303, 0.25, 0.0244], ["Hf", "4c", 0.1226, 0.25, 0.7767], ["Hf", "4c", 0.2435, 0.25, 0.1425], ["Hf", "4c", 0.2884, 0.25, 0.4397], ["Hf", "4c", 0.4127, 0.25, 0.6542], ["Hf", "4c", 0.4573, 0.25, 0.4312], ["Te", "4c", -0.0003, 0.25, 0.2857], ["Te", "4c", 0.1498, 0.25, 0.5594], ["Te", "4c", 0.2936, 0.25, 0.8067]], "relaxed_in": "r²SCAN", "starting_structure": "a calculated one from the Materials Project"}, "ground_state": {"method": "r²SCAN", "program": "dft", "energy_above_hull_meV_per_atom": 32}, "notes_on_the_results": {"notes": ["By their coarse meshes of k-points, the list's energies can be several meV off.", "The magnetic order is undecided, since the lowest states are too close to rank with confidence. One of them has opposed spins and no net moment, and the values are for another.", "This is the lowest state found from 16 collinear starts. The list's distances and energies, per Fe, are from rougher runs with fewer k-points, on the structure relaxed from parallel spins. With the two compared states relaxed and with the full k-points, the best other state (spins opposed in all of the pairs at 3.69 Å, half at 5.10 Å and half at 8.15 Å) lies 1.0 meV per Fe higher. The list leaves out further states, from +6.5 up."]}}